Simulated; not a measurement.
{"material": "LaPb₃ on CdTe(110)", "family": "metallic compounds on III–V and II–VI semiconductors", "design": {"semiconductor": "CdTe", "face": "(110)", "contact": "LaPb3"}, "name": "LaPb₃ on CdTe(110)", "semiconductor": "CdTe", "semiconductor_face": "(110)", "contact": "LaPb3", "contact_structure": "relaxed from COD 1538830", "contact_space_group": "Pm-3m", "spin": "none, so any magnetic order is left out", "terminating_element": null, "segregated_element": null, "method": "Periodic cells of alternating semiconductor and contact, each with two interfaces and its own orientation of the contact, which takes the strain. The learned potential PET-MAD chose each cell's endings and arrangement. Our DFT code then relaxed all but the semiconductor's middle in r²SCAN (PAW, 480 eV). A barrier joins r²SCAN's Fermi level to the bulk's HSE06 band edges through the electrostatic potential in that middle, with spin–orbit coupling in the valence edge. It and the interface energy are means of the cell's two interfaces. The interface energy is against the bulk semiconductor and the strained contact, whose strain energy is the learned potential's, at the chemical potentials given, which are in the middle of any range that is left free, and against the pure element for any added atoms. That with no reservoir has each cell at the potentials that favour it least, of those that the two crystals allow. A relaxation has settled once its forces are under 0.12 eV/Å and the next step promises under 0.03 eV, or once they are under 0.35 eV/Å and two steps have gained under 0.03 eV.", "check_against_measurements": {"summary": "This method failed its comparison with measurements on such contacts. Against 47 published barriers of cleanly laid contacts on III–V crystals, nearly all pure metals and two on an antimony-covered face, it was 0.30 eV off (root mean square), and 0.19 eV too low on average. The difference between two contacts on one crystal was 0.22 eV off, which is worse than the 0.17 eV of predicting none, though the difference between two semiconductors under one metal did beat that. These compounds, the ordered alloys and interface energies are unchecked. So these values are this method's, and aren't known to be a real contact's.", "properties": {}}, "notes": ["every interface is clean and at 0 K; the search lets the outer 3 to 4 Å of each crystal mix, which for a reactive metal can take up most or all of the contact, as that may be only 11 Å thick", "the search is short and can miss the lowest arrangement, and the barriers have no image lowering or band bending", "the k-mesh is shifted to leave out the zone's centre, so states at a band's very edge aren't sampled; a negative barrier means that the Fermi level lies in the band, and its size is rough", "VASP supplied the band edges' small steps from the k-mesh to the true extrema, and the spin–orbit shift", "the comparison with measurements above has no II–VI crystal; in a separate one, electron barriers on ZnS, ZnTe and CdTe were nearly 0.4 eV too low"], "caution": "Some of these results are doubtful; see the notes after them.", "electron_barrier_eV": -0.43, "hole_barrier_eV": 1.67, "hse06_band_gap_eV": 1.24, "interface_energy_J_per_m2": -0.88, "interface_energy_with_no_reservoir_J_per_m2": 0.2, "values_are": "means over the cells", "cells_without_a_result": 0, "barrier_standard_error_eV": 0.14, "barrier_standard_error_is": "from the 0.14 eV by which such a contact's cells usually scatter", "chemical_potentials_against_the_elements_eV": {"Cd": -0.57, "Te": -0.57, "La": -1.1, "Pb": -0.37}, "cells": [{"contact_face": "(110)", "contact_strains_percent": [-6.2, -6.2], "area_angstrom2": 60.9, "formula": "Cd22La12Pb20Te26", "electron_barrier_eV": -0.43, "hole_barrier_eV": 1.67, "interface_energy_J_per_m2": -0.88, "k_mesh": [4, 4, 1], "largest_force_eV_per_angstrom": 0.062, "relaxation_settled": true, "thickest_mixed_layer_angstrom": 0.0, "contact_atoms": 32, "contact_atoms_over_3.6_angstrom_from_the_semiconductors": 24, "structure_from_the_learned_potential": {"lattice_angstrom": [[4.639, 6.561, 0.0], [-4.639, 6.561, 0.0], [-0.012, -3.32, 44.214]], "species": ["Pb", "Pb", "Pb", "Pb", "Pb", "Pb", "La", "La", "La", "La", "Te", "Te", "Te", "Te", "Cd", "Cd", "Cd", "Cd", "Te", "Te", "Te", "Te", "Cd", "Cd", "Te", "Te", "Cd", "Cd", "Te", "Te", "Cd", "Cd", "Te", "Te", "Cd", "Cd", "Te", "Te", "Cd", "Cd", "Te", "Te", "Cd", "Cd", "Te", "Te", "Cd", "Cd", "Te", "Te", "Cd", "Cd", "Cd", "Cd", "Te", "Te", "Te", "Te", "La", "La", "La", "La", "Pb", "Pb", "Pb", "Pb", "Pb", "Pb", "La", "La", "Pb", "Pb", "Pb", "Pb", "Pb", "Pb", "La", "La", "Pb", "Pb"], "cartesian_positions_angstrom": [[-2.306, 7.039, -18.241], [2.334, 7.038, -18.239], [-2.305, 3.832, -18.207], [2.335, 3.833, -18.204], [0.01, 5.419, -16.468], [0.013, 11.98, -16.467], [0.01, 2.138, -16.375], [0.01, 8.699, -16.375], [2.331, 5.378, -14.162], [-2.308, 5.379, -14.156], [-2.311, 8.625, -14.054], [2.328, 8.624, -14.054], [0.013, 11.645, -11.763], [0.014, 5.084, -11.762], [2.337, 9.808, -11.446], [-2.301, 9.809, -11.446], [0.014, 13.125, -9.296], [0.014, 6.564, -9.295], [-2.307, 8.204, -9.225], [2.331, 8.204, -9.225], [0.004, 11.497, -7.006], [0.005, 4.937, -7.006], [-2.313, 9.878, -6.877], [-2.313, 3.318, -6.877], [-2.32, 8.201, -4.639], [2.32, 8.201, -4.639], [-4.639, 6.561, -4.639], [0.0, 6.561, -4.639], [0.0, 11.481, -2.32], [0.0, 4.92, -2.32], [-2.32, 9.841, -2.32], [-2.32, 3.28, -2.32], [-2.32, 8.201, 0.0], [2.32, 8.201, 0.0], [-4.639, 6.561, 0.0], [0.0, 6.561, 0.0], [0.0, 11.481, 2.32], [0.0, 4.92, 2.32], [-2.32, 9.841, 2.32], [-2.32, 3.28, 2.32], [-2.32, 8.201, 4.639], [2.32, 8.201, 4.639], [-4.639, 6.561, 4.639], [0.0, 6.561, 4.639], [0.001, 11.495, 7.002], [0.002, 4.935, 7.002], [-2.316, 9.878, 6.88], [-2.316, 3.317, 6.88], [-2.313, 8.189, 9.214], [2.325, 8.189, 9.215], [0.009, 13.112, 9.302], [0.009, 6.55, 9.302], [2.327, 9.788, 11.441], [-2.311, 9.787, 11.44], [0.004, 5.059, 11.756], [0.005, 11.62, 11.756], [2.32, 8.592, 14.039], [-2.318, 8.591, 14.039], [2.322, 5.348, 14.154], [-2.316, 5.348, 14.163], [0.003, 2.105, 16.357], [0.003, 8.666, 16.36], [-0.0, 11.943, 16.463], [0.006, 5.383, 16.465], [-2.314, 3.785, 18.196], [2.324, 3.784, 18.201], [-2.316, 7.002, 18.211], [2.326, 7.003, 18.215], [0.002, 11.944, 20.168], [0.002, 5.384, 20.168], [0.008, 2.106, 20.179], [0.008, 8.666, 20.179], [-2.317, 7.023, 22.095], [2.322, 7.023, 22.096], [-2.315, 3.748, 22.103], [2.324, 3.748, 22.104], [0.001, 8.662, 24.025], [0.002, 2.101, 24.026], [0.008, 11.946, 24.022], [0.007, 5.385, 24.022]]}, "structure_relaxed_in_r2scan": {"lattice_angstrom": [[4.639, 6.561, 0.0], [-4.639, 6.561, 0.0], [-0.002, -3.336, 44.185]], "species": ["Pb", "Pb", "Pb", "Pb", "Pb", "Pb", "La", "La", "La", "La", "Te", "Te", "Te", "Te", "Cd", "Cd", "Cd", "Cd", "Te", "Te", "Te", "Te", "Cd", "Cd", "Te", "Te", "Cd", "Cd", "Te", "Te", "Cd", "Cd", "Te", "Te", "Cd", "Cd", "Te", "Te", "Cd", "Cd", "Te", "Te", "Cd", "Cd", "Te", "Te", "Cd", "Cd", "Te", "Te", "Cd", "Cd", "Cd", "Cd", "Te", "Te", "Te", "Te", "La", "La", "La", "La", "Pb", "Pb", "Pb", "Pb", "Pb", "Pb", "La", "La", "Pb", "Pb", "Pb", "Pb", "Pb", "Pb", "La", "La", "Pb", "Pb"], "cartesian_positions_angstrom": [[-2.311, 7.069, -18.224], [2.328, 7.069, -18.224], [-2.31, 3.851, -18.169], [2.328, 3.851, -18.169], [0.009, 5.448, -16.454], [0.009, 12.008, -16.454], [0.009, 2.155, -16.39], [0.009, 8.715, -16.39], [2.329, 5.327, -14.242], [-2.31, 5.326, -14.243], [-2.31, 8.584, -14.034], [2.329, 8.585, -14.033], [0.009, 11.611, -11.73], [0.01, 5.05, -11.73], [2.33, 9.818, -11.459], [-2.309, 9.818, -11.46], [0.007, 13.115, -9.348], [0.007, 6.554, -9.348], [-2.312, 8.197, -9.202], [2.327, 8.198, -9.202], [0.005, 11.512, -6.978], [0.005, 4.951, -6.978], [-2.315, 9.882, -6.921], [-2.315, 3.321, -6.921], [-2.32, 8.201, -4.639], [2.32, 8.201, -4.639], [-4.639, 6.561, -4.639], [0.0, 6.561, -4.639], [0.0, 11.481, -2.32], [0.0, 4.92, -2.32], [-2.32, 9.841, -2.32], [-2.32, 3.28, -2.32], [-2.32, 8.201, 0.0], [2.32, 8.201, 0.0], [-4.639, 6.561, 0.0], [0.0, 6.561, 0.0], [0.0, 11.481, 2.32], [0.0, 4.92, 2.32], [-2.32, 9.841, 2.32], [-2.32, 3.28, 2.32], [-2.32, 8.201, 4.639], [2.32, 8.201, 4.639], [-4.639, 6.561, 4.639], [0.0, 6.561, 4.639], [0.003, 11.506, 6.976], [0.003, 4.946, 6.976], [-2.316, 9.877, 6.924], [-2.316, 3.316, 6.924], [-2.314, 8.183, 9.199], [2.325, 8.183, 9.199], [0.006, 13.101, 9.351], [0.006, 6.54, 9.352], [2.328, 9.799, 11.458], [-2.311, 9.799, 11.458], [0.007, 5.028, 11.729], [0.008, 11.59, 11.729], [2.326, 8.558, 14.029], [-2.312, 8.558, 14.029], [2.327, 5.301, 14.243], [-2.312, 5.301, 14.242], [0.007, 2.114, 16.385], [0.007, 8.674, 16.386], [0.007, 11.966, 16.454], [0.007, 5.405, 16.454], [-2.313, 3.802, 18.175], [2.326, 3.803, 18.176], [-2.313, 7.019, 18.213], [2.326, 7.019, 18.214], [0.009, 11.957, 20.101], [0.007, 5.397, 20.102], [0.007, 2.116, 20.215], [0.006, 8.676, 20.215], [-2.312, 7.033, 22.089], [2.327, 7.033, 22.089], [-2.312, 3.752, 22.1], [2.327, 3.752, 22.099], [0.008, 8.669, 24.086], [0.008, 2.109, 24.085], [0.007, 11.951, 23.973], [0.006, 5.39, 23.973]]}}], "notes_on_the_results": {"notes": ["in cell 1 the two interfaces together are rich in the semiconductor's anions, as the search could choose among a face's endings and add atoms; a real contact with fewer to draw on could have another barrier", "at electron barriers under 0.12 eV the Fermi level is inside r²SCAN's own conduction band, whose electrons may hold the barrier up", "a negative interface energy may mean that the two crystals gain by reacting, or may come from where a free chemical potential was put in its range. The barrier is that of the arrangements found, and another search could give a different one", "the search could add or remove atoms at the chemical potentials given, as if from a reservoir, and the interface energy includes what that gained; had the two crystals been their only source, with pure elements left over, the same cells would give 0.20 J/m², or less if those elements reacted in turn", "the calculated gap is 0.2 to 0.4 eV narrower than the measured one"]}, "run_times": ["structure search with the learned potential PET-MAD, 3 runs (80 to 121 atoms): 405 to 766 s each on 16 vCPUs (AMD EPYC).", "r²SCAN relaxation in our DFT code (80 atoms): 139 s on 16 vCPUs (AMD EPYC).", "r²SCAN single point in our DFT code (80 atoms): 558 s on 16 vCPUs (AMD EPYC)."]}